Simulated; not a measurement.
{"formula": "C9H17NO4", "space_group": "P2_1", "property": "band gap under pressure", "method": {"name": "r²SCAN+rVV10, from cells of slightly less and more volume with the shape and atoms relaxed, at 0 K", "program": "dft", "known_error": "In our tests of r²SCAN on nine mostly stiff crystals without moments, the gap's dE/d ln V was on average 1.0 eV from the measured one and its dE/dP 7 meV per GPa, though a soft crystal's error per GPa can be many times that."}, "notes": ["Its molecules, chains or layers are only weakly bound to one another, so the modulus, and any slope per GPa, is rough.", "The remaining notes are on the crystal's structure and ground state.", "In a crystal of molecules, the gap in r²SCAN+rVV10 was typically 35 to 45% narrower than by G₀W₀ in our tests."], "values": {"gap_slope_with_pressure_meV_per_GPa": 130, "gap_slope_with_log_volume_eV": -1.78, "least_direct_gap_slope_with_log_volume_eV": -1.78, "hydrostatic_bulk_modulus_GPa": 13.6}, "structure": {"cell": {"a": 6.91, "b": 6.718, "c": 10.799, "beta": 108.49}, "sites": [["C", "2a", 0.0069, 0, 0.1744], ["C", "2a", 0.0433, 0.7057, 0.8896], ["C", "2a", 0.101, 0.3138, 0.6631], ["C", "2a", 0.1752, 0.341, 0.5455], ["C", "2a", 0.1947, 0.8007, 0.8274], ["C", "2a", 0.2627, 0.6211, 0.7638], ["C", "2a", 0.3496, 0.6588, 0.6534], ["C", "2a", 0.3617, 0.9151, 0.9279], ["C", "2a", 0.3687, 0.4655, 0.5833], ["H", "2a", 0.0444, 0.7335, 0.3658], ["H", "2a", 0.0748, 0.3828, 0.8931], ["H", "2a", 0.1162, 0.6898, 0.9948], ["H", "2a", 0.0585, 0.4195, 0.4678], ["H", "2a", 0.0932, 0.2969, 0.1272], ["H", "2a", 0.1038, 0.1153, 0.415], ["H", "2a", 0.1129, 0.9028, 0.749], ["H", "2a", 0.1697, 0.9658, 0.2073], ["H", "2a", 0.2143, 0.2256, 0.7376], ["H", "2a", 0.2488, 0.7612, 0.5823], ["H", "2a", 0.2903, 1.0265, 0.9738], ["H", "2a", 0.3747, 0.5331, 0.84], ["H", "2a", 0.4453, 0.8113, 1.0048], ["H", "2a", 0.4276, 0.3302, 0.3626], ["H", "2a", 0.4656, 0.4274, 0.1828], ["H", "2a", 0.4916, 0.3763, 0.6504], ["H", "2a", 0.447, 0.0705, 0.5114], ["O", "2a", 0.2151, 0.1527, 0.4986], ["O", "2a", 0.4158, 0.5091, 0.4671], ["O", "2a", 0.4533, 0.2458, 0.2942], ["O", "2a", 0.4954, 1.0205, 0.875], ["N", "2a", 0.0709, 0.5086, 0.7138]], "relaxed_in": "r²SCAN+rVV10", "starting_structure": "a measured one from the Crystallography Open Database"}, "ground_state": {"method": "r²SCAN+rVV10", "program": "dft", "energy_above_hull_meV_per_atom": 156, "band_gap_eV": 5.6, "magnetic_order": "none"}, "notes_on_the_results": {"notes": ["With 2% less and more volume (steps of 0.02 in ln V), and the shape and atoms relaxed, the pressure changes by +0.30 and −0.25 GPa, which is a bulk modulus of 13.6 GPa. Each 1% of volume changes a by 0.44%, b by 0.29% and c by 0.27%, and the angles too.", "The r²SCAN+rVV10 gap changes by +37 meV when squeezed and by −34 meV when stretched, so dE/d ln V is −1.78 eV and dE/dP is 130.5 meV per GPa.", "The gap stays direct, so the least direct gap has nearly the same slope.", "The remaining notes are on the crystal's structure and ground state.", "Its volume ends 7% smaller than in the measured structure from which it began. The calculation leaves out thermal and zero-point expansion."]}, "run_times": {"this_property": ["r²SCAN+rVV10 relaxation in a fixed cell, 9 runs (62 atoms, 90 k-points): from 34 s (1 step) to 2.4 min (8 steps) on 16 vCPUs (Intel Xeon), summing to 13 min.", "r²SCAN+rVV10 single point with band energies, 3 runs (62 atoms, 24 k-points, bands at 34 k-points): 20 to 38 s each on 16 vCPUs (Intel Xeon), summing to 79 s.", "Together these used 3.7 vCPU-hours."]}}